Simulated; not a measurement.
{"formula": "K2TaH7", "space_group": "C2/c", "property": "spin–orbit splittings at the band edges", "method": {"name": "r²SCAN with spin–orbit coupling", "program": "dft", "known_error": "In our tests on 11 semiconductors with no atom heavier than tellurium, r²SCAN's split-off energies were typically 5% under the measured ones (in Carrier and Wei, arXiv:cond-mat/0403409), while its gaps are usually too narrow, and its spin splittings have had only one test against measurement (Sakano et al., arXiv:1205.3005)."}, "notes": ["The bands, and so the gap, were made self-consistent with spin–orbit coupling, with no atom moved.", "The crystal has an inversion, which with time reversal keeps every level twofold, so no band's spins are split.", "Coordinates of k are in the reciprocal axes of the conventional cell.", "The remaining notes are on the crystal's structure and ground state.", "The gap in r²SCAN is typically 20 to 30% too narrow, by our tests."], "values": {"r²SCAN_gap_without_the_coupling_eV": 2.96, "r²SCAN_gap_with_the_coupling_eV": 2.96, "valence_top_at": "near k = (0.57, 0.01, −0.56)", "conduction_bottom_at": "near k = (0.12, 0.52, −0.47)", "valence_spin_splitting_meV": 0, "valence_spin_splitting_coefficient_α_eV_Å": 0, "conduction_spin_splitting_meV": 0, "conduction_spin_splitting_coefficient_α_eV_Å": 0}, "structure": {"cell": {"a": 12.596, "b": 6.335, "c": 6.619, "beta": 120.92}, "sites": [["K", "8f", 0.1702, 0.0249, 0.1382], ["Ta", "4e", 0, 0.4812, 0.25], ["H", "4e", 0, 0.19, 0.25], ["H", "8f", 0.0664, 0.3942, 0.0535], ["H", "8f", 0.1032, 0.2986, 0.7837], ["H", "8f", 0.1563, 0.3768, 0.4385]], "relaxed_in": "r²SCAN", "starting_structure": "a guess, made by putting other elements into another crystal's structure, and relaxing or resizing it with learned potentials"}, "ground_state": {"method": "r²SCAN", "program": "dft", "energy_above_hull_meV_per_atom": 0, "magnetic_order": "none"}, "notes_on_the_results": {"notes": ["Without the coupling, neither edge is a threefold level that lies clear of the other bands, so no split-off energy is given."]}, "run_times": {"this_property": ["r²SCAN+SOC single point with band energies (20 atoms, 48 k-points, with a search for the band edges over many further k-points): 23 s on 16 vCPUs (Intel Xeon)."]}}